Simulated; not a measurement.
{"formula": "C2HAgN4O2", "space_group": "P2_1/c", "property": "Bader charges", "method": {"name": "r²SCAN+rVV10, with Bader's analysis of the density", "program": "our DFT code", "known_error": "In our tests on over 100 crystals, our DFT code's and VASP's mean charges of an element differed by 0.01 e in the median, and by about 0.3 e at most, in perchlorates, where our DFT code's match a calculation with all the electrons."}, "notes": ["Sites are numbered by element in the order of the structure's list, and are given only where an element's atoms differ by 0.05 e or more.", "A Bader charge is not an oxidation state: in a salt it's usually smaller, and in an alloy it also counts how the atoms share the space.", "Our own script averages the atoms' charges, and gives any maximum of the density on a bond between two like atoms of a non-metal or metalloid to those atoms.", "The remaining notes are on the crystal's structure and ground state.", "r²SCAN+rVV10 puts Cu's and Ag's filled d levels too high, so such a compound's gap is typically 0.6 to 1.1 eV too narrow, and can close."], "caution": "The crystal's structure or ground state is in some doubt; see the notes after the results.", "values": {"mean_charges_e": {"Ag": 0.67, "C": 1.25, "O": -0.49, "N": -0.59, "H": 0.19}, "charges_of_unlike_sites_e": {"C1": 1.06, "C2": 1.43, "N1": -0.73, "N2": -1.26, "N3": -0.7, "N4": 0.31}, "mean_basin_volumes_Å3": {"Ag": 20.2, "C": 6.2, "O": 14.6, "N": 10.5, "H": 4.5}}, "structure": {"cell": {"a": 3.337, "b": 11.471, "c": 11.364, "beta": 91.51}, "sites": [["Ag", "4e", 0.1324, 0.1237, 0.1291], ["C", "4e", 0.0577, 0.1176, 0.7465], ["C", "4e", 0.2939, 0.233, 0.8702], ["O", "4e", 0.4051, 0.6734, 0.9748], ["O", "4e", 0.49, 0.5793, 0.1398], ["N", "4e", 0.0957, 0.0591, 0.8484], ["N", "4e", 0.1765, 0.2285, 0.7564], ["N", "4e", 0.2492, 0.134, 0.9292], ["N", "4e", 0.4743, 0.1663, 0.4222], ["H", "4e", 0.0566, 0.5786, 0.8338]], "relaxed_in": "r²SCAN+rVV10", "starting_structure": "a measured one from the Crystallography Open Database"}, "ground_state": {"method": "r²SCAN+rVV10", "program": "our DFT code", "energy_above_hull_meV_per_atom": 549, "magnetic_order": "none"}, "notes_on_the_results": {"notes": ["The remaining notes are on the crystal's structure and ground state.", "Its volume ends 8% smaller and its cell's a ends 7% shorter than in the measured structure from which it began. The calculation leaves out thermal and zero-point expansion."]}, "run_times": {"this_property": ["Our DFT code, r²SCAN+rVV10 single point with Bader charges (40 atoms, 108 k-points): 31 s on 16 vCPUs (AMD EPYC)."]}}